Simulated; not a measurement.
{"formula": "Sr2TbPaP4", "space_group": "P2/m", "property": "effective masses", "method": {"name": "r²SCAN+rVV10 without spin–orbit coupling or phonons, as the bare bands' conductivity masses, averaged over each edge's carriers at 300 K", "program": "Our DFT code and BoltzTraP2 26.3.1", "known_error": "We have no test on f bands, whose masses depend strongly on the functional."}, "notes": ["A carrier's mass is the harmonic mean over directions.", "The distance to the next band is the least at one k-point, among the states within 0.1 eV of the edge.", "Real 4f levels, which are left out, can lie within the gap, and then take the place of a band edge.", "In reality an actinide's 5f bands are much changed by spin–orbit coupling and by correlation, which are left out, so the figures for any edge that is made of them are only a rough guide.", "Coordinates of k are in the reciprocal axes of the conventional cell.", "The remaining notes are on the crystal's structure and ground state.", "Few compounds of Pa have been made, so a missing competing phase is likelier than usual.", "Tb is calculated as trivalent, with its 4f electrons held in the core, so their moment and levels are left out. Its PAW file is pslibrary's, regenerated with an added f projector that was set by agreement with VASP.", "The ground state's values with spin–orbit coupling are our DFT code's without it, plus the changes that VASP finds in r²SCAN, since our DFT code can't add it with our PAW files that hold 4f electrons in the core."], "caution": "The crystal's structure or ground state is in some doubt; see the notes after the results.", "structure": {"cell": {"a": 7.126, "b": 4.158, "c": 7.327, "beta": 108.9}, "sites": [["Sr", "1a", 0, 0, 0], ["Sr", "1e", 0.5, 0.5, 0], ["Tb", "1f", 0, 0.5, 0.5], ["Pa", "1g", 0.5, 0, 0.5], ["P", "2m", 0.2506, 0, 0.7184], ["P", "2n", 0.269, 0.5, 0.2838]], "relaxed_in": "r²SCAN+rVV10", "starting_structure": "a calculated one from the Alexandria database"}, "values": {"electron_mass_mₑ": 0.39, "electron_masses_by_direction_mₑ": {"at 3° from [101]": 0.27, "along b": 0.3, "at 4° from [10−1]": 1.4}, "electron_density_of_states_mass_mₑ": 0.5, "effective_density_of_conduction_states_at_300_K_per_cm3": 8.8e+18, "conduction_bottom_at": "Γ", "distance_to_the_next_conduction_band_eV": 0.04, "hole_mass_mₑ": 0.48, "hole_masses_by_direction_mₑ": {"at 12° from [101]": 0.24, "along b": 0.59, "at 10° from [10−1]": 2.1}, "hole_density_of_states_mass_mₑ": 0.65, "effective_density_of_valence_states_at_300_K_per_cm3": 1.3e+19, "valence_top_at": "zone-boundary point k = (0.5, 0, −0.5)", "distance_to_the_next_valence_band_eV": 0.08}, "ground_state": {"method": "r²SCAN+rVV10", "program": "our DFT code", "energy_above_hull_meV_per_atom": 10, "magnetic_order_without_4f_moments": "none"}, "notes_on_the_results": {"notes": ["The remaining notes are on the crystal's structure and ground state.", "The ground state's band edges weren't searched for again with spin–orbit coupling, so its gap with that may be too wide.", "In r²SCAN+rVV10, a gap as narrow as this crystal's is often half the real one, or less."]}, "run_times": {"this_property": ["Our DFT code, r²SCAN+rVV10 single point with band energies, 5 runs (8 atoms, 120 k-points): from 9 s (bands at 255 k-points) to 33 s (bands at 320 k-points) on 16 vCPUs (Intel Xeon), summing to 74 s.", "BoltzTraP2, band interpolation and Boltzmann transport (8 atoms, 5 bands, 588 irreducible k-points): 7 s on 4 vCPUs (AMD EPYC).", "Together these used 20 vCPU-minutes."]}}